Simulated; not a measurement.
{"formula": "InTe", "space_group": "R-3m", "property": "large polarons", "method": {"name": "r²SCAN+rVV10, by Fröhlich's model and Feynman's solution of it, from the band masses, the Born charges and the vibrations at Γ, with the response to a field in r²SCAN", "program": "dft", "known_error": "In our tests on six simple semiconductors and halides, the electrons' coupling lay within 20% of the value that follows from measurements in five (listed by Devreese, arXiv:cond-mat/0004497) and was half of it in CuCl (whose measured phonon we took from memory), and holes, edges of d or f bands and compounds of Pb, Bi or Po weren't tested."}, "notes": ["Spin–orbit coupling is left out. Where an edge is made of the levels of In or Te, other than s levels, it can change that carrier's mass severalfold, and the other values change with the mass.", "Masses are in electron masses, at the polar phonons' energy from each band edge, and α is the Fröhlich coupling. The model leaves out short-range forces, which can trap a carrier whatever its α.", "Here k is in the reciprocal vectors of the cell that is given.", "The remaining notes are on the crystal's structure and ground state.", "Without spin–orbit coupling, a narrow gap in r²SCAN+rVV10 of a compound of Sb, Te, Hg or Tl can be too wide as well as too narrow."], "caution": "Some of these results are doubtful; see the notes after them.", "values": {"electron_frohlich_coupling": 0.321, "electron_polaron_binding_meV": 6.5, "electron_polaron_mass_m_e": 0.27, "hole_frohlich_coupling": 0.385, "hole_polaron_binding_meV": 7.9, "hole_polaron_mass_m_e": 0.21, "mean_longitudinal_polar_phonon_meV": 20}, "structure": {"cell": {"a": 4.317, "c": 26.71}, "sites": [["In", "6c", 0, 0, 0.052], ["Te", "6c", 0, 0, 0.2298]], "relaxed_in": "r²SCAN+rVV10", "starting_structure": "a calculated one from the Alexandria database"}, "ground_state": {"method": "r²SCAN+rVV10", "program": "dft", "energy_above_hull_meV_per_atom": 0, "magnetic_order": "none"}, "notes_on_the_results": {"notes": ["ε∞ is 8.51 and ε₀ is 10.7, and 1/ε∞ − 1/ε₀, as a mean over directions, is 0.0237. The longitudinal polar modes that screen most lie at about 20 meV.", "Electrons, at the zone-boundary point k = (0.5, 0, 0.5): the conductivity mass is 0.25, and α uses ⟨√m⟩² = 0.27. Summed over the polar modes, α is 0.32, and with a mean phonon of 20 meV the length √(ħ/2mω) is 26.6 Å. The polaron is bound by 6.5 meV, and its mass is 0.27. Another valley at the zone-boundary point k = (0, 0, 1.5), 0.09 eV further from the gap, is left out.", "Holes, at the zone-boundary point k = (0, 0, 1.5): the conductivity mass is 0.19, and α uses ⟨√m⟩² = 0.32. Summed over the polar modes, α is 0.39, and with a mean phonon of 20 meV the length √(ħ/2mω) is 24.0 Å. The polaron is bound by 7.9 meV, and its mass is 0.21. With the band's anisotropy, the coupling is taken to add to the polaron's mass as α = 0.58 would in a round band. By direction and band, the masses run from about 0.067 to 1.1 or more, so one mass stands for them only roughly.", "With so narrow a calculated gap, ε∞ and a light band's mass can be far off, and the polarons' values with them."]}, "run_times": {"this_property": ["r²SCAN+rVV10 finite-difference Γ-point phonons with their ground state (4 atoms, 338 k-points): 17 s on 16 vCPUs (AMD EPYC).", "r²SCAN DFPT permittivity and Born charges with their ground state (4 atoms, 338 k-points, further k-points of its own for the field's response): 43 s on 16 vCPUs (AMD EPYC).", "r²SCAN+rVV10 single point with band energies, 4 runs (4 atoms, 196 k-points): from 7 s (bands at 3 k-points) to 15 s (bands at 98 k-points) on 4 vCPUs (AMD EPYC), summing to 42 s.", "Together these used 19 vCPU-minutes."]}}